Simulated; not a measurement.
{"formula": "Nb4B3C2", "space_group": "Cmcm", "property": "electric field gradients and quadrupole couplings", "method": {"name": "r²SCAN", "program": "dft", "known_error": "In our tests on 74 crystals, 83 quadrupole couplings of various elements lay typically 10% from the measured ones, and within 25% four times in five, though small ones can be far off."}, "notes": ["The gradients are for atoms at rest. Vzz is the tensor's principal value of largest size. A coupling is the size of eQVzz/h, for the isotope's tabulated quadrupole moment Q (Stone, IAEA, INDC(NDS)-0833, 2021). A site's number counts its element's sites in the structure's order."], "values": {"sites": {"Nb1": {"Vzz_1e21_V_per_m2": 3.71, "asymmetry": 0.47, "isotope": "93Nb", "quadrupole_coupling_size_MHz": 28.7, "highest_NQR_line_MHz": 4.7}, "Nb2": {"Vzz_1e21_V_per_m2": 2.21, "asymmetry": 0.05, "isotope": "93Nb", "quadrupole_coupling_size_MHz": 17.1, "highest_NQR_line_MHz": 2.85}, "Nb3": {"Vzz_1e21_V_per_m2": -1.93, "asymmetry": 0.31, "isotope": "93Nb", "quadrupole_coupling_size_MHz": 14.9, "highest_NQR_line_MHz": 2.47}, "Nb4": {"Vzz_1e21_V_per_m2": -7.08, "asymmetry": 0.22, "isotope": "93Nb", "quadrupole_coupling_size_MHz": 54.8, "highest_NQR_line_MHz": 9.09}, "B1": {"Vzz_1e21_V_per_m2": -0.32, "asymmetry": 0.73, "Vzz_axis": "along a", "isotope": "11B", "quadrupole_coupling_size_MHz": 0.314, "highest_NQR_line_MHz": 0.17}, "B2": {"Vzz_1e21_V_per_m2": -0.07, "asymmetry": 0.22, "Vzz_axis": "along a", "isotope": "11B", "quadrupole_coupling_size_MHz": 0.069, "highest_NQR_line_MHz": 0.035}, "B3": {"Vzz_1e21_V_per_m2": 0.44, "asymmetry": 0.7, "Vzz_axis": "along b", "isotope": "11B", "quadrupole_coupling_size_MHz": 0.434, "highest_NQR_line_MHz": 0.234}, "C1": {"Vzz_1e21_V_per_m2": null}, "C2": {"Vzz_1e21_V_per_m2": -1.05, "asymmetry": 0.06}}}, "structure": {"cell": {"a": 3.241, "b": 37.617, "c": 3.142}, "sites": [["Nb", "4c", 0, 0.0358, 0.25], ["Nb", "4c", 0, 0.6618, 0.25], ["Nb", "4c", 0, 0.7807, 0.25], ["Nb", "4c", 0, 0.8946, 0.25], ["B", "4c", 0, 0.4398, 0.25], ["B", "4c", 0, 0.4882, 0.25], ["B", "4c", 0, 0.5857, 0.25], ["C", "4c", 0, 0.7201, 0.25], ["C", "4c", 0, 0.8381, 0.25]], "relaxed_in": "r²SCAN", "starting_structure": "a measured one from the Crystallography Open Database"}, "ground_state": {"method": "r²SCAN", "program": "dft", "energy_above_hull_meV_per_atom": 0, "magnetic_order": "none"}, "notes_on_the_results": {"notes": ["In 10²¹ V/m², Vzz comes out as −0.14 (asymmetry 0.70) at C1. That isn't given as a value, since it changes much with the k-points.", "By Löwdin's projections, B1's p orbital along the axis of Vzz holds 0.93 electrons, and the two across it 0.83 each on average; B2's p orbital along the axis of Vzz holds 0.91 electrons, and the two across it 0.84 each on average; B3's p orbital along the axis of Vzz holds 0.86 electrons, and the two across it 0.86 each on average. These counts move charge from anions to cations, so they compare only between sites with like neighbours, and to about 0.03 electron. So small an imbalance says little about the gradient.", "At Nb1, Nb2, Nb3, Nb4 and C2, a coarser mesh of k-points may change the gradient by up to a quarter, or by 0.04 × 10²¹ V/m² where it is small."]}, "run_times": {"this_property": ["r²SCAN single point with electric field gradients, 2 runs (18 atoms): 10 s (480 k-points) and 15 s (960 k-points) on 16 vCPUs (AMD EPYC).", "r²SCAN single point (18 atoms, 480 k-points): 15 s on 16 vCPUs (AMD EPYC).", "Together these used 11 vCPU-minutes."]}}